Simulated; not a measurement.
{"formula": "Gd3AlCrS7", "space_group": "P1", "property": "band gap and magnetic moments under pressure", "method": {"name": "r²SCAN, from cells of slightly less and more volume with the shape and atoms relaxed, at 0 K", "program": "dft", "known_error": "In our tests of r²SCAN on nine mostly stiff crystals without moments, the gap's dE/d ln V was on average 1.0 eV from the measured one and its dE/dP 7 meV per GPa, though a soft crystal's error per GPa can be many times that, and those tests say nothing of a magnet's slopes."}, "notes": ["The remaining notes are on the crystal's structure and ground state.", "r²SCAN can choose the wrong magnetic order, or give one to a crystal that really has none.", "r²SCAN puts the magnetic metals Cr, Fe and Co too low in energy beside many of their compounds, so this crystal's energy above the hull may be too high."], "caution": "Some of these results are doubtful; see the notes after them.", "values": {"gap_slope_with_pressure_meV_per_GPa": -12.5, "gap_slope_with_log_volume_eV": 0.8, "least_direct_gap_slope_with_log_volume_eV": 0.47, "log_moment_slope_with_log_volume": 0.05, "hydrostatic_bulk_modulus_GPa": 64.4}, "structure": {"cell": {"a": 6.152, "b": 9.715, "c": 9.724, "alpha": 119.65, "beta": 90.39, "gamma": 90.67}, "sites": [["Gd", "1a", 0, 0, 0], ["Gd", "1a", 0.0016, 0.3937, 0.9198], ["Gd", "1a", 0.0043, 0.467, 0.3915], ["Gd", "1a", 0.4991, 0.8487, 0.6201], ["Gd", "1a", 0.5025, 0.7726, 0.1497], ["Gd", "1a", 0.5049, 0.2437, 0.5439], ["Al", "1a", 0.4249, 0.2885, 0.1029], ["Al", "1a", 0.9251, 0.9563, 0.4381], ["Cr", "1a", 0.3257, 0.6232, 0.7759], ["Cr", "1a", 0.8252, 0.6262, 0.774], ["S", "1a", 0.06, 0.7206, 0.012], ["S", "1a", 0.0844, 0.7536, 0.6733], ["S", "1a", 0.102, 0.3841, 0.6348], ["S", "1a", 0.2696, 0.1433, 0.8634], ["S", "1a", 0.2734, 0.1956, 0.2507], ["S", "1a", 0.2749, 0.5281, 0.197], ["S", "1a", 0.2873, 0.9531, 0.4358], ["S", "1a", 0.5611, 0.8621, 0.9115], ["S", "1a", 0.5828, 0.4864, 0.8681], ["S", "1a", 0.602, 0.5213, 0.5353], ["S", "1a", 0.7698, 0.7171, 0.3478], ["S", "1a", 0.7734, 0.0522, 0.2929], ["S", "1a", 0.7751, 0.1006, 0.6777], ["S", "1a", 0.7872, 0.2871, 0.1024]], "relaxed_in": "r²SCAN", "starting_structure": "a calculated one from the Open Quantum Materials Database"}, "ground_state": {"method": "r²SCAN", "program": "dft", "energy_above_hull_meV_per_atom": 4, "band_gap_eV": 0.51, "magnetic_order": "ferrimagnetic", "kind_of_order_is_decided_in_this_method": false}, "notes_on_the_results": {"notes": ["With 2% less and more volume (steps of 0.02 in ln V), and the shape and atoms relaxed, in the same magnetic order, the pressure changes by +1.35 and −1.23 GPa, which is a bulk modulus of 64.4 GPa. Each 1% of volume changes a by 0.36%, b by 0.32% and c by 0.32%, and the angles too.", "The r²SCAN gap changes by −17 meV when squeezed and by +16 meV when stretched, so dE/d ln V is 0.80 eV and dE/dP is −12.5 meV per GPa.", "The least direct gap changes by −10 meV when squeezed and by +9 meV when stretched, so its dE/d ln V is 0.47 eV and its dE/dP is −7.4 meV per GPa.", "The integral of the spin density's size, which is 2.11 μB per atom, changes by −0.09% when squeezed and by +0.09% when stretched, so d ln m/d ln V is 0.05. The net moment doesn't change.", "A slope of under 1 eV in the volume is within the method's error, so even its sign is unsure.", "The remaining notes are on the crystal's structure and ground state.", "The crystal's relaxation began in space group P6_3 with 24 atoms in the primitive cell, and didn't keep that symmetry.", "The magnetic order is undecided, since the runs disagree on how the lowest states rank.", "Against the structure on which the magnetic orders were first compared, the lowest one's relaxation strains the crystal by up to 1.2% and shifts atoms by up to 0.14 Å.", "Without a U, the gap in r²SCAN of a compound with moments on an open d shell can be several times too narrow."]}, "run_times": {"this_property": ["r²SCAN relaxation in a fixed cell, 11 runs (24 atoms, 80 k-points, spin-polarised): from 3.2 min (3 steps) to 6.7 min (6 steps) on 16 vCPUs (AMD EPYC), summing to 53 min.", "r²SCAN single point with band energies, 3 runs (24 atoms, 80 k-points, bands at 80 k-points, spin-polarised): 2.1 to 2.7 min each on 16 vCPUs (AMD EPYC), summing to 7.5 min.", "Together these used 16 vCPU-hours."]}}